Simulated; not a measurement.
{"material": "amorphous Ni₆₈Y₁₇Ta₈La₇", "family": "amorphous metals", "design": {"base": "Ni", "second": "La", "second_percent": 7, "third": "Ta", "third_percent": 8, "fourth": "Y", "fourth_percent": 17}, "nominal_atomic_percent": {"La": 7.0, "Ni": 68.0, "Ta": 8.0, "Y": 17.0}, "method": "One cell of this glass, which learned potentials quenched from the melt and DFT then relaxed. One cell's values scatter about the glass's. So fast a quench leaves more disorder than a real glass has, and the composition may really crystallise or unmix. VASP then calculated the cells in r²SCAN at one k-point, without spin. A cell counts as relaxed if no force is over 0.15 eV/Å. For the moduli, our DFT code relaxed the atoms of this cell further, to a tolerance of 0.01 eV/Å, in r²SCAN at one k-point, at VASP's volume and with spin treated as in VASP. Atoms moved by up to 0.67 Å, so the moduli are of a slightly different structure from the other values'. Our DFT code then relaxed the atoms again under each of six strains, at ±1%. A cell gives no moduli if an atom then moves by over 0.15 Å. One k-point is coarse for a metal, so a finer mesh could move the moduli either way. The moduli are Voigt's averages, an upper bound. Neighbours are counted within the mean of their solid-angle shells, and their means are over the atoms. The mean bond length averages each kind of bond's median. The formation energy is from the elements' crystals and molecules, whose runs had their own cutoff and k-meshes, with no correction.", "check_against_measurements": {"summary": "Against measurements on amorphous metals, this method's mean error, and its root-mean-square error in a change, were: density 3% high and 9% (31 cases); Young's modulus 9% low and 17% (58 cases, and 2 with no value). Over amorphous materials of all sorts, they were 1% high and 2% for 50 bond lengths, and 1% high and 13% for 53 coordination numbers. No formation energy or thermal conductivity was compared. Magnetisations were compared almost only for alloys rich in Fe, Co and Ni. The spins start parallel, so a dilute alloy can keep a moment here and really be no ferromagnet, as Co₄₅Y₅₅ did, with 0.12 T. Moduli for which DFT relaxed the atoms under strain, as here, weren't compared with measurements. In those that were, a learned potential proposed how the atoms shift, which relaxes them less fully, and so gives stiffer values. So this record's method is probably further below measured moduli, on average, than that comparison shows.", "properties": {"density": {"bar": "missed, with an error in a change of 9%, against a bar of 5.5% and 80% for predicting no change", "least_change_taken_as_resolved": "10%"}, "Young's modulus": {"bar": "unchecked", "least_change_taken_as_resolved": "22%"}}}, "atoms_in_the_cell": {"La": 7, "Ni": 68, "Ta": 8, "Y": 17}, "density_g_per_cm3": 8.299, "youngs_modulus_gpa": 74.219, "mean_coordination": 11.18, "mean_bond_length_angstrom": 2.759, "formation_energy_ev_per_atom": -0.205, "bulk_modulus_gpa": 105.935, "shear_modulus_gpa": 26.828, "failures": [], "structure_from_the_learned_potential": {"cubic_cell_side_angstrom": 11.699, "positions_angstrom": {"La": [[3.162, 5.407, 9.643], [10.845, 7.198, 5.385], [1.848, 8.243, 2.61], [9.873, 4.616, 0.922], [6.301, 5.04, 4.701], [8.269, 4.333, 8.582], [6.34, 1.751, 6.319]], "Ni": [[0.747, 1.201, 8.704], [3.874, 1.435, 11.56], [3.532, 6.306, 0.705], [11.09, 1.846, 1.92], [10.891, 9.754, 3.356], [7.738, 7.032, 2.176], [5.511, 1.209, 3.602], [11.309, 11.5, 7.081], [10.628, 3.665, 3.911], [9.334, 11.585, 2.165], [9.021, 1.795, 6.13], [5.237, 0.207, 1.396], [9.766, 7.06, 8.266], [4.015, 11.052, 3.276], [4.042, 9.985, 8.742], [2.089, 11.119, 7.402], [9.04, 6.638, 10.555], [4.85, 11.063, 10.928], [11.084, 8.441, 10.034], [6.178, 9.17, 10.112], [1.351, 5.793, 7.112], [8.531, 9.433, 2.218], [7.396, 3.451, 11.242], [1.639, 10.821, 3.419], [8.417, 8.62, 7.016], [6.018, 7.343, 6.467], [6.278, 11.492, 9.034], [4.813, 7.659, 8.591], [8.538, 11.378, 9.817], [6.856, 11.082, 2.92], [2.146, 2.418, 10.262], [0.812, 4.972, 4.783], [0.563, 3.22, 0.185], [3.771, 6.626, 6.754], [9.822, 10.275, 11.627], [1.199, 1.51, 6.445], [0.698, 3.807, 2.43], [7.212, 7.183, 8.549], [7.686, 1.755, 9.099], [0.775, 10.064, 5.515], [5.462, 6.163, 2.121], [5.496, 5.349, 8.014], [6.539, 1.204, 11.201], [1.277, 7.472, 11.242], [0.937, 9.895, 11.204], [8.789, 4.101, 5.398], [9.062, 5.553, 3.527], [3.975, 2.749, 4.102], [2.885, 3.851, 0.335], [0.618, 0.852, 11.294], [4.503, 11.632, 7.154], [2.841, 10.847, 0.929], [5.779, 10.944, 5.134], [11.477, 5.922, 2.869], [3.008, 1.617, 7.98], [8.281, 6.25, 6.434], [11.299, 2.901, 9.784], [1.172, 5.538, 0.825], [1.492, 3.602, 8.38], [9.975, 1.375, 8.454], [7.763, 8.383, 0.234], [7.4, 4.736, 1.738], [4.618, 7.109, 4.343], [10.546, 9.324, 7.777], [1.445, 2.72, 4.426], [10.024, 9.927, 5.563], [2.2, 6.847, 5.123], [8.307, 11.496, 4.714]], "Ta": [[8.749, 11.235, 7.235], [11.686, 11.072, 1.474], [7.351, 10.779, 0.349], [2.577, 11.619, 9.955], [6.22, 9.605, 7.542], [8.656, 8.914, 9.624], [11.1, 10.975, 9.531], [3.081, 0.664, 5.207]], "Y": [[5.407, 8.9, 2.034], [11.089, 0.696, 4.458], [1.495, 8.487, 8.174], [3.157, 3.93, 6.36], [2.325, 1.583, 2.034], [3.659, 9.264, 5.634], [2.948, 5.091, 3.072], [11.587, 5.613, 9.763], [5.018, 2.566, 9.448], [9.52, 1.527, 11.417], [11.134, 3.554, 6.726], [7.542, 8.632, 4.544], [8.218, 2.18, 3.161], [5.342, 3.164, 1.388], [3.568, 8.663, 10.997], [6.321, 6.234, 11.1], [10.459, 7.874, 1.099]]}}, "structure_relaxed_by_dft": {"cubic_cell_side_angstrom": 11.66, "positions_angstrom": {"La": [[3.095, 5.552, 9.568], [10.677, 6.902, 5.423], [1.675, 8.268, 2.829], [9.823, 4.48, 0.977], [6.233, 5.044, 4.663], [8.279, 4.293, 8.656], [6.511, 1.914, 6.571]], "Ni": [[0.78, 1.149, 8.61], [3.89, 1.432, 11.522], [3.427, 6.33, 0.705], [11.031, 1.771, 1.727], [10.654, 9.796, 3.161], [7.684, 7.019, 2.114], [5.433, 1.013, 3.933], [11.435, 11.315, 7.055], [10.426, 3.627, 3.976], [9.329, 11.586, 1.951], [9.042, 1.676, 5.715], [5.187, 0.358, 1.57], [9.701, 6.905, 8.275], [3.93, 10.974, 3.211], [4.092, 9.99, 8.753], [2.315, 11.116, 7.436], [8.964, 6.51, 10.587], [4.784, 10.929, 11.171], [11.118, 8.364, 9.978], [6.174, 9.211, 10.171], [1.277, 5.736, 7.099], [8.437, 9.477, 2.218], [7.311, 3.457, 11.296], [1.629, 10.901, 3.217], [8.41, 8.474, 6.984], [5.983, 7.476, 6.525], [5.851, 0.056, 9.25], [4.799, 7.72, 8.612], [8.206, 11.154, 9.364], [6.73, 10.963, 2.995], [2.131, 2.39, 10.217], [0.792, 4.864, 4.795], [0.532, 3.265, 0.137], [3.759, 6.717, 6.78], [9.692, 10.261, 11.474], [1.263, 1.385, 6.361], [0.577, 3.687, 2.506], [7.142, 7.216, 8.597], [7.502, 1.805, 9.328], [1.242, 10.425, 5.421], [5.359, 6.176, 2.167], [5.549, 5.428, 7.954], [6.36, 1.316, 11.372], [1.227, 7.388, 11.298], [0.947, 9.84, 11.042], [8.655, 4.046, 5.497], [8.862, 5.428, 3.535], [4.156, 2.865, 4.038], [2.864, 3.914, 0.209], [0.54, 0.894, 11.158], [4.644, 11.627, 7.105], [2.758, 10.831, 0.929], [6.574, 11.065, 5.5], [11.345, 5.816, 2.896], [3.111, 1.66, 7.919], [8.043, 6.127, 6.553], [11.247, 2.797, 9.661], [1.085, 5.483, 0.928], [1.56, 3.62, 8.369], [9.726, 1.273, 8.295], [7.716, 8.431, 0.267], [7.331, 4.754, 1.706], [4.524, 7.087, 4.406], [10.499, 9.169, 7.779], [1.681, 2.684, 4.422], [10.503, 9.716, 5.475], [2.173, 6.826, 5.17], [8.731, 11.055, 4.287]], "Ta": [[8.912, 11.038, 6.846], [11.659, 11.009, 1.31], [7.271, 10.852, 0.358], [2.609, 11.614, 9.945], [6.406, 9.783, 7.73], [8.689, 8.794, 9.662], [10.991, 10.938, 9.436], [3.229, 0.758, 5.153]], "Y": [[5.328, 8.871, 2.005], [11.162, 0.76, 4.304], [1.507, 8.538, 7.924], [3.199, 4.009, 6.32], [2.313, 1.645, 1.947], [3.98, 9.378, 5.587], [2.833, 5.123, 3.038], [11.531, 5.525, 9.757], [4.911, 2.822, 9.494], [9.412, 1.475, 11.19], [11.107, 3.355, 6.739], [7.578, 8.48, 4.503], [8.005, 2.006, 3.058], [5.215, 3.287, 1.448], [3.456, 8.643, 10.97], [6.239, 6.265, 11.114], [10.354, 7.807, 1.104]]}}, "run_times": ["tight r²SCAN relaxation in our DFT code, 6 runs (100 atoms): 36 to 105 s each on 16 vCPUs (AMD EPYC).", "r²SCAN relaxations in our DFT code at a strain of each sign, 23 runs (100 atoms): 86 to 304 s each on 16 vCPUs (AMD EPYC, Intel Xeon)."]}